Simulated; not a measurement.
{"formula": "MnFeNi4", "space_group": "C2/m", "property": "orbital make-up of the electronic states", "method": {"name": "r²SCAN, with Löwdin's projections of the states", "program": "our DFT code", "known_error": "In our tests on 61 crystals, our DFT code and VASP agreed within 0.05 eV on a centre and 1 point on a share nine times in ten, but another choice of orbitals often changes a share by 10 to 60% of itself, and typically moves a centre by 0.1 eV, or by 0.3 for an early metal's d and 0.7 for a metal's p."}, "notes": ["Our DFT code projects the states on free atoms' orbitals, made orthogonal by Löwdin's method, and our own script averages over energy, so counts and shares are approximate.", "A shell's centre is the mean energy of the middle 80% of its filled states, over all its element's atoms, and its marks are the means around their 10% and 90% points. Its count includes its share of the bonds, so a formally empty shell has one too.", "Energies are from the Fermi level, and states are counted down to −12 eV. A shell may have gaps between its marks, so its centre is a mean and needn't be a level. Weight in a distant band can pull a mark far out, and the centre too.", "Densities of states are of both spins, and are converged to about 5%, except beside narrow peaks and in dips. Those at the Fermi level are averaged over about 0.1 eV, so beside a steep edge they take in its tail.", "The rest of the states lies in shells that aren't named, such as most elements' outer s, or in no orbital, as between the atoms. Most metals' empty p shells aren't projected on, so their neighbours' counts and shares take in part of that weight.", "The remaining notes are on the crystal's structure and ground state.", "r²SCAN puts the magnetic metals Cr, Fe and Co too low in energy beside many of their compounds, so one that has been made can seem unstable, most of all where that element is among its competing phases.", "r²SCAN can give a metal moments that are too large, or that the real one lacks, and can choose the wrong order."], "structure": {"cell": {"a": 8.168, "b": 3.35, "c": 5.221, "beta": 108.62}, "sites": [["Mn", "2a", 0, 0, 0], ["Fe", "2c", 0, 0, 0.5], ["Ni", "4i", 0.3328, 0, 0.6592], ["Ni", "4i", 0.3343, 0, 0.1739]], "relaxed_in": "r²SCAN", "starting_structure": "a calculated one from the Alexandria database"}, "values": {"filled_shells": {"Mn 3d": {"electrons_per_atom": 5.7, "centre_eV": -2.44, "lower_mark_eV": -4.5, "upper_mark_eV": -0.7}, "Fe 3d": {"electrons_per_atom": 6.6, "centre_eV": -3.23, "lower_mark_eV": -5.0, "upper_mark_eV": -1.0}, "Ni 3d": {"electrons_per_atom": 8.8, "centre_eV": -2.1, "lower_mark_eV": -4.0, "upper_mark_eV": -0.6}}, "states_at_the_fermi_level_per_eV_per_atom": 0.59, "mean_states_per_eV_per_atom_in_ranges_from_the_fermi_level": {"−1.5 to 0 eV": 1.75, "−0.3 to 0 eV": 0.97, "0 to 0.3 eV": 0.55, "0 to 1.5 eV": 0.63}, "shares_at_the_fermi_level_percent": {"Ni 3d": 64, "Fe 3d": 10, "Mn 3d": 9, "the rest": 18}, "states_at_the_fermi_level_per_eV_per_atom_of_its_element": {"Mn 3d": 0.3, "Fe 3d": 0.36, "Ni 3d": 0.56}}, "ground_state": {"method": "r²SCAN", "program": "our DFT code", "energy_above_hull_meV_per_atom": 95, "magnetic_order": "ferromagnetic"}, "notes_on_the_results": {"notes": ["Within 1.5 eV of the Fermi level the density of states, per eV and atom and averaged over about 0.1 eV, is highest (2.38) at the lower end of that range. Within 1.5 eV of the Fermi level it is lowest (0.55) at +0.25 eV."]}, "run_times": {"this_property": ["Our DFT code, r²SCAN single point with density of states (6 atoms, 1,008 k-points, 5,733-point k-mesh for the density of states, spin-polarised): 77 s on 16 vCPUs (AMD EPYC)."]}}